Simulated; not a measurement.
{"formula": "NiRh2Pt", "space_group": "P4mm", "property": "magnetic ordering temperature, exchange couplings and magnons", "method": {"name": "r²SCAN linear response, with a classical Monte Carlo", "program": "The DFT code and UppASD 6.0.2"}, "notes": ["The spins are turned slightly, with all the electrons free to relax, and the energy is mapped on E = −Σ J e·e over pairs of unit vectors, so a positive J favours parallel spins.", "The Curie–Weiss temperature is much rougher than an ordering temperature, and can have the wrong sign where couplings compete.", "A coupling's neighbours are the number of such pairs that an atom of its first site has, on average.", "An element's sites are numbered as they come in the structure.", "The values leave out spin–orbit coupling.", "The remaining notes are on the crystal's structure and ground state.", "r²SCAN can give a metal moments that are too large, or that the real one lacks, and can choose the wrong order."], "caution": "Some of these results are doubtful; see the notes after them.", "structure": {"cell": {"a": 2.699, "c": 7.369}, "sites": [["Ni", "1a", 0, 0, 0], ["Rh", "1a", 0, 0, 0.4852], ["Rh", "1b", 0.5, 0.5, 0.2326], ["Pt", "1b", 0.5, 0.5, 0.7561]], "relaxed_in": "r²SCAN", "starting_structure": "a calculated one from the Alexandria database"}, "values": {"neel_temperature_K": 191, "mean_field_temperature_K": 245, "curie_weiss_temperature_K": 108, "model_keeps_the_order": true, "magnon_bandwidth_meV": 694, "fastest_magnon_speed_km_per_s": null, "mean_spins_with_what_they_induce_μB": {"Ni": 0.83, "Rh1": 0.29, "Rh2": 0.33, "Pt": 0.22}, "chief_couplings": [{"pair": "Ni–Rh2", "distance_Å": 2.57, "neighbours": 4, "spins": "parallel", "J_meV": 8.0}, {"pair": "Ni–Rh2", "distance_Å": 4.6, "neighbours": 8, "spins": "parallel", "J_meV": 1.1}, {"pair": "Ni–Pt", "distance_Å": 2.62, "neighbours": 4, "spins": "parallel", "J_meV": 7.4}, {"pair": "Rh1–Rh2", "distance_Å": 2.67, "neighbours": 4, "spins": "opposed", "J_meV": 2.2}, {"pair": "Ni–Ni", "distance_Å": 2.7, "neighbours": 4, "spins": "parallel", "J_meV": 0.3}, {"pair": "Rh1–Rh1", "distance_Å": 2.7, "neighbours": 4, "spins": "parallel", "J_meV": 2.1}, {"pair": "Rh2–Rh2", "distance_Å": 2.7, "neighbours": 4, "spins": "parallel", "J_meV": 3.1}, {"pair": "Rh1–Pt", "distance_Å": 2.76, "neighbours": 4, "spins": "parallel", "J_meV": 2.5}, {"pair": "Ni–Rh1", "distance_Å": 5.23, "neighbours": 4, "spins": "opposed", "J_meV": -5.5}, {"pair": "Pt–Pt", "distance_Å": 2.7, "neighbours": 4, "spins": "parallel", "J_meV": 2.5}]}, "ground_state": {"method": "r²SCAN", "program": "dft", "energy_above_hull_meV_per_atom": 45, "magnetic_order": "antiferromagnetic"}, "notes_on_the_results": {"notes": ["In this calculation it is a metal.", "All of one atom's couplings add up to: Ni +92.1, Rh1 +23.9, Rh2 +43.5, Pt +62.6 meV. In such a sum each counts as positive where it favours this order. The model fades them out between 12 and 24 Å, and each sum is of the faded ones, though the chief couplings are given whole. In the model, parallel spins lie 9.9 meV per spin above this order, with the structure held.", "In the model this order is stable against every small turn, so no spiral, canting or other order lies lower.", "Moments this small change their size as they turn, which the model leaves out, so the temperatures may be wrong by a factor of two or more. Couplings that oppose this order cancel 45% of those that favour it. The Monte Carlo's figure is sensitive to errors in that share.", "The magnons are from linear spin-wave theory without anisotropy. The long waves' speed in the slowest direction couldn't be settled. The higher magnons would be broadened by the electrons' spin flips. The model holds these small moments at a fixed size, so its magnons may be far off.", "The response is on a k-mesh of 800 points, with a smearing of 0.1 eV.", "A metal's distant couplings converge slowly. In our test on 142 metals of up to 16 atoms, by the force theorem, a k-mesh 1.5 times as fine, with the couplings faded out by 36 Å, changed the mean-field temperature by a median 1%. It changed those stiffnesses and magnon speeds that we would give as values by a median 3%, and one in ten by over 14%, and it reversed the order's stability against small turns in 9 of the metals.", "The state that began with all its spins parallel has reversed spins on Rh1, and lies 2.5 meV per spin above this order in r²SCAN, which is far less than spins in those directions do in the model. The long magnons' speed rests on that energy, so the model's, 32 km/s, isn't given as a value."]}, "run_times": {"this_property": ["r²SCAN single point (8 atoms, 128 k-points, spin-polarised, light settings): 27 s on 4 vCPUs (Intel Xeon).", "r²SCAN single point with exchange couplings (8 atoms, 800 k-points, spin-polarised): 54 min on 8 vCPUs (Intel Xeon).", "UppASD, classical Heisenberg Monte Carlo temperature scan with the model's ground state and spin waves (8 spins and 17,088 couplings per cell, supercells of some thousands of spins): 34 min on 4 vCPUs (AMD EPYC).", "Together these used 9.4 vCPU-hours."]}}